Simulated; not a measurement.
{"formula": "C12H10CdCl2N2O6", "space_group": "P2_1/c", "property": "electric field gradients and quadrupole couplings", "method": {"name": "r²SCAN+rVV10", "program": "dft", "known_error": "In our tests on 74 crystals, 83 quadrupole couplings of various elements lay typically 10% from the measured ones, and within 25% four times in five, though small ones can be far off."}, "notes": ["The gradients are for atoms at rest. Vzz is the tensor's principal value of largest size. A coupling is the size of eQVzz/h, for the isotope's tabulated quadrupole moment Q (Stone, IAEA, INDC(NDS)-0833, 2021). A site's number counts its element's sites in the structure's order.", "Our tests had no ²H, and no ¹⁴N in a molecule. Where water or a CH₃, NH₃ or NH₄ group turns, a measured coupling is an average, and can be far smaller.", "The remaining notes are on the crystal's structure and ground state.", "The gap in r²SCAN+rVV10 is typically 20 to 30% too narrow, by our tests."], "caution": "Some of these results are doubtful; see the notes after them.", "structure": {"cell": {"a": 5.531, "b": 9.171, "c": 15.046, "beta": 104.8}, "sites": [["N", "4e", 0.1755, 0.1924, 0.1003], ["H", "4e", 0.0585, 0.6374, 0.3179], ["H", "4e", 0.2787, 0.6976, 0.6031], ["H", "4e", 0.4161, -0.0074, 0.771], ["H", "4e", 0.4246, 0.2343, 0.5272], ["H", "4e", 0.5054, 0.6138, 0.5793], ["Cd", "2a", 0, 0, 0], ["C", "4e", 0.0591, 0.1682, 0.8192], ["C", "4e", 0.085, 0.2122, 0.1735], ["C", "4e", 0.1684, 0.178, 0.7377], ["C", "4e", 0.3504, 0.2157, 0.5863], ["C", "4e", 0.3485, 0.0814, 0.7237], ["C", "4e", 0.4372, 0.1011, 0.6462], ["O", "4e", 0.1331, 0.7402, 0.683], ["O", "4e", 0.174, 0.086, 0.8852], ["O", "4e", 0.3356, 0.6506, 0.5524], ["Cl", "4e", 0.338, 0.0138, 0.3758]], "relaxed_in": "r²SCAN+rVV10", "starting_structure": "a measured one from the Crystallography Open Database"}, "values": {"sites": {"N": {"Vzz_1e21_V_per_m2": -7.4, "asymmetry": 0.22, "isotope": "14N", "quadrupole_coupling_size_MHz": 3.66, "highest_NQR_line_MHz": 2.94}, "H1": {"Vzz_1e21_V_per_m2": 2.79, "asymmetry": 0.05, "isotope": "2H", "quadrupole_coupling_size_MHz": 0.193, "highest_NQR_line_MHz": 0.147}, "H2": {"Vzz_1e21_V_per_m2": 2.85, "asymmetry": 0.14, "isotope": "2H", "quadrupole_coupling_size_MHz": 0.197, "highest_NQR_line_MHz": 0.154}, "H3": {"Vzz_1e21_V_per_m2": 2.84, "asymmetry": 0.04, "isotope": "2H", "quadrupole_coupling_size_MHz": 0.197, "highest_NQR_line_MHz": 0.149}, "H4": {"Vzz_1e21_V_per_m2": 2.68, "asymmetry": 0.09, "isotope": "2H", "quadrupole_coupling_size_MHz": 0.185, "highest_NQR_line_MHz": 0.143}, "H5": {"Vzz_1e21_V_per_m2": 3.34, "asymmetry": 0.11, "isotope": "2H", "quadrupole_coupling_size_MHz": 0.231, "highest_NQR_line_MHz": 0.18}, "Cd": {"Vzz_1e21_V_per_m2": 4.14, "asymmetry": 0.57}, "C1": {"Vzz_1e21_V_per_m2": 3.55, "asymmetry": 0.32}, "C2": {"Vzz_1e21_V_per_m2": 3.29, "asymmetry": 0.77}, "C3": {"Vzz_1e21_V_per_m2": 2.5, "asymmetry": 0.32}, "C4": {"Vzz_1e21_V_per_m2": 2.89, "asymmetry": 0.87}, "C5": {"Vzz_1e21_V_per_m2": 3.56, "asymmetry": 0.15}, "C6": {"Vzz_1e21_V_per_m2": -3.39, "asymmetry": 0.57}, "O1": {"Vzz_1e21_V_per_m2": -13.3, "asymmetry": 0.36, "isotope": "17O", "quadrupole_coupling_size_MHz": 8.2, "highest_NQR_line_MHz": 2.4}, "O2": {"Vzz_1e21_V_per_m2": -11.1, "asymmetry": 0.92, "isotope": "17O", "quadrupole_coupling_size_MHz": 6.87, "highest_NQR_line_MHz": 1.84}, "O3": {"Vzz_1e21_V_per_m2": -11.6, "asymmetry": 0.85, "isotope": "17O", "quadrupole_coupling_size_MHz": 7.2, "highest_NQR_line_MHz": 1.95}, "Cl": {"Vzz_1e21_V_per_m2": 36.0, "asymmetry": 0.11, "Vzz_axis": "towards a neighbouring C", "isotope": "35Cl", "quadrupole_coupling_size_MHz": 71.2, "highest_NQR_line_MHz": 35.7}}}, "ground_state": {"method": "r²SCAN+rVV10", "program": "dft", "energy_above_hull_meV_per_atom": 245, "magnetic_order": "none"}, "notes_on_the_results": {"notes": ["Among the atoms of Cl, Vzz lies along 2 different directions.", "By Löwdin's projections, Cl's p orbital along the axis of Vzz holds 1.26 electrons, and the two across it 1.93 each on average. These counts move charge from anions to cations, so they compare only between sites with like neighbours, and to about 0.03 electron. In our tests such counts followed large changes of a gradient, but not always those of about 10%.", "Where the asymmetry is near 1, Vzz's sign and axis say little."]}, "run_times": {"this_property": ["r²SCAN+rVV10 single point with electric field gradients (66 atoms, 60 k-points): 31 s on 16 vCPUs (AMD EPYC).", "r²SCAN+rVV10 single point (66 atoms, 60 k-points): 52 s on 16 vCPUs (AMD EPYC).", "Together these used 22 vCPU-minutes."]}}